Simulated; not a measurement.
{"formula": "Ca4Bi2Te", "space_group": "I-42d", "property": "refractive index and optical absorption", "method": {"name": "r²SCAN+rVV10 by independent particles, moved to HSE06's gap, without excitons, local fields, phonons or spin–orbit coupling", "program": "dft", "known_error": "In our tests on 54 crystals with direct gaps over 1.2 eV, it missed the refractive index measured below the gap by 3% on average, while Abbe numbers were about a quarter too high, and absorption near the edge was often only half the measured."}, "notes": ["The onsets share the error of HSE06's gap. In our tests on 56 compounds of Tl, Pb or Bi, HSE06 without spin–orbit coupling missed the measured gap by 0.5 eV on average, and was usually too wide.", "The remaining notes are on the crystal's structure and ground state.", "Without spin–orbit coupling, the gap in r²SCAN+rVV10 of a compound of Pb, Bi or Po can be far wider than the real one, as it is in PbTe and Bi₂Te₃.", "With spin–orbit coupling a gap in r²SCAN+rVV10 is usually too narrow, so it needn't be nearer the real one than the gap without."], "caution": "Some of these results are doubtful; see the notes after them.", "structure": {"cell": {"a": 9.551, "c": 9.551}, "sites": [["Ca", "16e", 0.0746, 0.1758, 0.3061], ["Bi", "8d", 0.369, 0.25, 0.125], ["Te", "4a", 0, 0, 0]], "relaxed_in": "r²SCAN+rVV10", "starting_structure": "a guess, made by putting other elements into another crystal's structure, and relaxing or resizing it with learned potentials"}, "values": {"refractive_index_at_long_wavelengths": 3.14, "electronic_permittivity": 9.84, "refractive_index_at_589_nm": 4.46, "refractive_index_at_589_nm_by_polarisation": {"across c": 4.39, "along c": 4.6}, "birefringence_at_long_wavelengths": 0.022, "birefringence_at_589_nm": 0.214, "abbe_number": null, "onset_of_direct_absorption_at_1_per_μm_eV": 1.78, "onset_above_band_gap_eV": 0.07, "onset_of_direct_absorption_at_10_per_μm_eV": 2.04, "direct_absorption_at_589_nm_per_μm": 16, "efficiency_of_an_ideal_solar_cell_0.5_μm_thick_by_direct_absorption_percent": 26.3}, "ground_state": {"method": "r²SCAN+rVV10", "program": "dft", "energy_above_hull_meV_per_atom": 0, "magnetic_order": "none"}, "notes_on_the_results": {"notes": ["Every transition is moved up by 0.13 eV, which makes the least direct gap 1.74 eV, as in HSE06. The band gap in HSE06 is 1.71 eV, and without phonons nothing is absorbed between the two.", "The transition across r²SCAN+rVV10's least direct gap, at Γ, is allowed: its Kane energy 2|p|²/m is 1.02 eV, as a mean over polarisations (1.5 across c and 0.00 along c). Several states lie at each end, and the Kane energy is summed over those at one end.", "The polarisations' onsets lie close together: their spread, from where one reaches 1 per μm to where all do, is 0.07 eV.", "Up to 9 eV, the mean ε₂, smoothed, has a peak of 14 at 3.1 eV.", "Light of 589 nm lies above the direct gap, so the index there is the real part of a complex one, which we haven't tested and which can change fast with the wavelength. The mean index doesn't rise from 656 nm to 486, where it is 4.11 and 3.95, so it has no Abbe number.", "Sunlight (AM1.5G) offers 22.2 mA/cm² above the band gap of 1.71 eV, of which a film 500 nm thick on a mirror, with no reflection at its front, absorbs 20.3. With only the radiative loss of a perfect absorber with that gap, a film's efficiency would be 26.3%.", "Spin–orbit coupling, which is left out, narrows the least direct gap by 0.51 eV, and may move the onsets by as much. A solar cell's efficiency could be far from this one."]}, "run_times": {"this_property": ["HSE06 single point with band energies (14 atoms, 32 k-points, bands at 1 k-point): 54 s on 16 vCPUs (AMD EPYC).", "r²SCAN+rVV10 single point with independent-particle optics, 2 runs (14 atoms, 32 k-points): 34 s (1 k-point for the optics, 67 empty bands) and 6.6 min (116 empty bands) on 4 vCPUs (AMD EPYC).", "Together these used 43 vCPU-minutes."]}}